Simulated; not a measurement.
{"material": "amorphous As₂₁Sb₁₆Se₅₀Te₁₃", "nominal_atomic_percent": {"As": 21.0, "Sb": 16.0, "Se": 50.0, "Te": 13.0}, "how_its_cells_were_made": "A learned potential (a NEP) cooled 6 melts of about 100 atoms (starting temperature 1200 K) at 0.7 K/ps, under 0.3 GPa, and another, PET-MAD, annealed them. VASP, in r²SCAN+rVV10 without spin, then relaxed each glass's atoms and volume at 0 K. The melts were cooled under a load, which was chosen to bring six trial glasses near their measured densities. So fast a quench leaves more disorder than a real glass has, and the composition may really crystallise or unmix.", "cell": "Number 6 of 6. One cell's values scatter about the glass's.", "atoms_in_the_cell": {"As": 22, "Sb": 16, "Se": 51, "Te": 13}, "structure": {"method": "A learned potential's quench, last relaxed in r²SCAN+rVV10 by our DFT code.", "cubic_cell_side_angstrom": 14.437, "positions_angstrom": {"As": [[2.45, 11.99, 4.44], [6.4, 3.12, 5.08], [9.18, 9.51, 7.32], [2.73, 11.44, 1.01], [9.23, 12.57, 9.72], [11.94, 0.0, 13.45], [11.67, 0.84, 2.29], [10.83, 7.84, 10.21], [2.64, 4.99, 6.55], [3.37, 7.92, 4.59], [13.59, 0.57, 8.78], [13.48, 2.03, 13.81], [10.8, 6.89, 12.54], [8.87, 11.56, 1.06], [2.28, 2.54, 9.06], [5.05, 6.09, 1.84], [14.31, 6.17, 13.97], [3.88, 9.64, 6.37], [8.16, 11.72, 4.43], [13.37, 6.06, 3.08], [13.03, 11.52, 10.77], [13.61, 9.19, 9.94]], "Sb": [[10.25, 4.55, 4.26], [12.74, 6.99, 6.95], [7.1, 6.94, 11.8], [2.0, 11.88, 9.5], [8.45, 2.07, 12.48], [10.44, 8.43, 3.69], [6.49, 6.77, 7.21], [4.75, 0.2, 6.11], [7.56, 3.48, 1.59], [2.83, 4.0, 12.57], [11.15, 0.12, 6.19], [2.97, 8.1, 13.3], [2.97, 1.16, 1.08], [0.69, 13.52, 12.64], [5.39, 13.9, 9.95], [11.96, 3.05, 10.65]], "Se": [[7.63, 10.19, 2.63], [4.75, 11.25, 4.79], [1.73, 3.58, 0.41], [10.06, 0.77, 0.33], [1.47, 6.98, 5.83], [5.07, 6.24, 5.02], [13.14, 2.65, 1.67], [1.76, 10.28, 2.9], [9.21, 8.37, 13.51], [1.38, 0.7, 7.74], [8.59, 7.17, 9.59], [9.19, 13.19, 2.81], [1.66, 10.61, 6.34], [4.69, 6.18, 13.79], [7.4, 6.27, 1.96], [6.85, 14.18, 7.69], [4.49, 7.56, 8.67], [4.41, 11.84, 8.59], [6.48, 0.83, 4.26], [11.97, 3.77, 13.13], [7.81, 11.01, 8.55], [12.16, 6.01, 9.34], [12.86, 7.98, 13.22], [13.06, 8.3, 4.07], [8.17, 4.34, 13.68], [1.21, 6.07, 11.95], [4.18, 13.0, 2.03], [13.26, 0.24, 4.65], [12.17, 2.13, 7.5], [9.46, 3.83, 10.42], [5.0, 3.68, 1.86], [7.25, 8.96, 5.96], [12.81, 9.53, 7.66], [7.49, 13.06, 11.36], [1.18, 2.25, 11.17], [1.31, 7.63, 0.85], [4.82, 1.55, 13.05], [12.81, 4.35, 4.73], [4.37, 9.53, 0.85], [10.26, 6.89, 6.03], [0.84, 14.04, 0.75], [6.14, 2.37, 11.05], [10.24, 10.86, 5.47], [12.94, 11.93, 1.71], [11.31, 0.51, 11.23], [12.69, 13.02, 7.81], [10.1, 1.84, 3.82], [1.0, 4.44, 8.28], [14.09, 11.13, 12.9], [1.59, 9.32, 9.77], [4.83, 2.75, 6.86]], "Te": [[1.75, 4.04, 4.2], [3.22, 12.45, 12.04], [8.24, 1.92, 8.88], [2.25, 1.35, 3.85], [10.52, 11.02, 11.47], [13.56, 12.19, 4.18], [5.15, 5.41, 10.03], [11.0, 6.09, 1.82], [6.72, 0.82, 0.2], [8.54, 3.6, 6.67], [11.16, 10.14, 1.06], [5.56, 9.31, 11.3], [6.19, 10.52, 13.7]]}}, "density": {"method": "The volume that VASP's r²SCAN+rVV10 gave after the learned potential's quench.", "known_error": "It was about 4% under the measured density in 32 chalcogenide glasses and films.", "g_per_cm3": 5.12}, "thermal_conductivity": {"method": "Calculated by the harmonic theory of Allen and Feldman, in r²SCAN+rVV10 without spin, by our plane-wave PAW DFT code. That relaxed the cell's atoms again at its volume, to 0.003 eV/Å, and found its force constants by perturbation theory, at 300 eV and Γ. They were interpolated to 4×4×4 wavevectors, with the long-ranged forces of the Born charges. A mode's diffusivity sums its couplings to the others by the heat flux, and we gave that sum's delta function a Gaussian's standard deviation of 0.33 meV, which is four spacings of the lower half of the modes. The modes have Bose–Einstein statistics, and the structure is frozen at every temperature. Anharmonicity, the long free paths of sound waves, any electrons' heat and a film's interfaces are left out.", "known_error": "It usually reads low, and it failed its check on changes. For about 35 chalcogenide glasses and films at room temperature, it gave a median of about 0.75 of the measured value, and 0.6 to 1.15 for eight in ten. Most bulk selenides read about 0.7, as did Ge₂Sb₂Te₅, the best-measured film, while one laboratory's films and two Te-rich glasses mostly read high. It followed the changes among bulk Ge–Ga–Se glasses, but among like tellurides it did worse than assuming none. Other temperatures are unchecked, and many such glasses soften or crystallise below 600 K.", "at_300_k_w_per_m_k": 0.161, "along_x_y_and_z_at_300_k_w_per_m_k": [0.165, 0.155, 0.163], "by_temperature_w_per_m_k": {"100 K": 0.147, "150 K": 0.155, "200 K": 0.158, "250 K": 0.16, "300 K": 0.161, "400 K": 0.162, "500 K": 0.162, "600 K": 0.162}}, "run_times": ["r²SCAN+rVV10 relaxation, perturbation theory with a field and Allen–Feldman sums in our DFT code (102 atoms): 1,073 s on 16 vCPUs (AMD EPYC)."]}